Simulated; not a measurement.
{"reaction": "[PtCl₄(H₂O)₂] + Cl⁻ ⇌ [PtCl₅(H₂O)]⁻ + H₂O", "what": "Binding of Cl⁻, to give Pt(IV) with 5 × chloride, at a net charge of −1", "ligand": {"name": "chloride", "as_a_neutral_molecule": "HCl", "SMILES_without_its_movable_protons,_and_with_its_donors_numbered": "[Cl-:1]"}, "about": "An equilibrium in water at 25 °C and infinite dilution, of the sort that decides what wet etches, cleans and polishes dissolve and keep in solution. A complex here has one central atom, and is given in its lowest form found, with whatever number of bound waters that has. Ions and ligands are crossed to fill series, so many of these species would really precipitate, polymerise or react further, or form too slowly to be seen, and none of that is considered.", "series": ["Binding of Cl⁻, to give M(IV) with 5 × chloride, at a net charge of −1", "Binding of L, with a charge of −1, to give Pt(IV) with 5 × L, at a net charge of −1", "Binding of Cl⁻, to give Pt(IV) with n × chloride, at a net charge of +4 − n"], "method": {"solvent": "There are two models of the water, both inside a continuum. The fuller one gives each solute 12 explicit outer waters, beyond any that are bound to its centre. The other has no outer waters. The continuum has no hydrogen bonds, and hydrates small or highly charged ions too weakly, so without outer waters a reaction that neutralises charge is often too favourable by many powers of ten.", "structures": "The learned potential OrbMol-v2, with a cheap continuum and corrections from DFT, searched the number of bound waters, the donors, the protons' places, the shape and the conformation. The lowest forms were then relaxed in B3LYP-D4 by PySCF, in C-PCM water with SMD's radii, with def2-SVP on H to F, def2-TZVP on heavier atoms (less the main groups' f functions), and diffuse functions on N, chalcogens and halogens. They were ranked by their free energy in ωB97M-V, the main method, less 8 kJ/mol for each bound water, which is our estimate of its gain from outer waters. The lowest was given outer waters, as were any close second and any likely form with one or two more bound waters, which may last only among outer ones. The lowest of those was then taken, by that method and the potential's vibrations, or by DFT's own where those were in doubt. It's used in every method. The model with no outer waters uses the form from which that cluster was begun, which needn't be its own lowest. Except under its clusters, a species is described below as it is with no outer waters.", "outer_waters": "The learned potential searched about 250 arrangements of the outer waters on that form, and B3LYP-D4 relaxed the whole of the likeliest cluster in which the solute keeps its protons and ligands. Its vibrations are from one-sided differences of DFT's forces, less the potential's estimate of their anharmonic error. A solute X has the chemical potential of X(H₂O)₁₂, less that of (H₂O)₁₂ at a twelfth of the liquid's concentration. One minimum so stands for the liquid's many arrangements. Bound waters may come off as it relaxes, which leaves more than 12 outer ones, and those further ones are subtracted at water's own chemical potential. The solute's conformation isn't searched again among the waters, so it may keep an inner hydrogen bond that they would really open. A free ligand, or an ion with only water's ligands, usually has the mean of two or three independent searches. Any CCSD(T) value with outer waters is ωB97M-V's, plus what CCSD(T) changes in the reaction without them, in which each proton is for this counted as H₃O⁺ less H₂O. There is none if a species has another form among the waters.", "free_energies": "All methods share the terms for nuclear motion: a rigid rotor with B3LYP-D4's unscaled harmonic vibrations, from differences of its forces, with Grimme's free-rotor entropy for modes under about 100 cm⁻¹. Small imaginary wavenumbers, which waters' nearly free turns often give, count as real. The terms include the spin's multiplicity and the symmetry number, which for a complex and its clusters is that of its donors on the nearest ideal polyhedron, halved if it's chiral and its ligand isn't. A linear complex has the whole molecule's, if that is larger. Other forms, conformers and orbital degeneracy aren't counted. Solutes are at 1 mol/L, and water is the pure liquid.", "stand_ins": "So it searched again, with a closed-shell element standing in for the centre, for the forms and outer waters of [PtCl₅(H₂O)]⁻. DFT relaxed both results with the real element, and the second was taken if it was clearly lower or a new form.", "energies": "Final energies are single points by PySCF, in the def2-TZVPD basis with density fitting, in SMD's continuum of water at 25 °C, with SMD18's radii for Br and I and at least 2 Å for each metal. Elements past Kr have def2's scalar-relativistic core potentials, and there is no other relativity, no spin–orbit coupling and no counterpoise correction. The second continuum is C-PCM, with 1.2 times the van der Waals radii (1.32 Å for H, and at least 2.4 Å for metals) and no surface tensions. The values in a vacuum are on the same structures. There most ions with two or more negative charges don't bind their last electrons, which only the basis holds in. CCSD(T) is a composite estimate of its basis limit in a vacuum, with ωB97M-V's solvation energy added: Hartree–Fock in quadruple zeta, MP2's correlation extrapolated from triple and quadruple zeta (both by PySCF), and Psi4's DLPNO-CCSD(T) less its local MP2 in triple zeta, with its normal cut-offs, but for a tight one on pairs and looser ones on triples. The bases are jun-cc-pV(n+d)Z for H, B to F and Al to Cl, cc-pwCVnZ for the d block, and aug-cc-pwCVnZ less its highest diffuse shell for the heavier p block, with core potentials from Cu on. The d block's outer cores and the heavier p block's d shells are correlated, and other cores are frozen. On 14 small reactions of ours, the local approximation was 0.014 eV (0.6% of their mean size) from canonical CCSD(T) on average, and at most 0.04 eV (3%), and bound every complex a little too weakly.", "water": "With outer waters, a water molecule's chemical potential is the step from (H₂O)₁₂ to (H₂O)₁₃, by the means of about 16 searches of each. Without them, it's that of one molecule in the continuum, at 55.34 mol/L.", "properties": "Charges, spins and Wiberg's bond orders are of ωB97M-V's orbitals in SMD, in intrinsic atomic orbitals that are built on the free atoms' Hartree–Fock orbitals. The frontier levels are that calculation's too, where the lowest empty one is often a diffuse state, and the dipole is about the centre of mass.", "tests": "Of 464 species that were searched again with twice the starts, 13 came out over 14 kJ/mol lower with outer waters, which is 2.5 powers of ten in a constant, and 13 as much higher. The largest fall was 25 kJ/mol. Of 925 searches of outer waters on ions that had several, 1 ended over 25 kJ/mol above their middle one, or the lower of two. Such a stray is left out, but wouldn't be noticed in a complex with a ligand, which nearly always has only one. In 189 reactions with no outer waters, ωB97M-V/def2-QZVPPD was 2.9 kJ/mol from the main method on average (4.2% of their free energies' mean size). In 189 reactions with no outer waters, ωB97M-V by Psi4 was 0.9 kJ/mol from the main method on average (1.3% of their free energies' mean size).", "runs": "The runs below include those on rival forms, whose warnings needn't apply to the forms that are used."}, "results": [{"model": "with 12 outer waters", "equation": "[PtCl₄(H₂O)₂] + Cl⁻ ⇌ [PtCl₅(H₂O)]⁻ + H₂O", "known_error": "Against 553 binding constants that were measured, or follow from measured constants, ωB97M-V's values with 12 outer waters were 2.5 powers of ten off on average (50% of their mean size), with a mean error of +1.8. The other methods' average misses were: PBE0-D3(BJ) 3.3, r²SCAN-D4 2.9, CCSD(T) 2.5 (on 131). Between like-charged cases that differ only in the ion or the ligand, the 2741 changes were off by 67% of their measured mean size, and 92% of the 1754 of a power of ten or more had the right sign. Within one oxidation state, the 2708 changes were off by 67% of their measured mean size, and 92% of the 1736 of a power of ten or more had the right sign. The check of ωB97M-V, whose marks were 2 powers of ten, 50% and 85%, was missed. For the 270 with a ligand that we class, like this one, as binding by one donor, the mean error was +0.3, with a standard deviation of 1.9. For the 16 with this case's charges, the mean error was −0.1, with a standard deviation of 2.0. For the 39 with this ligand, the mean error was −1.0, with a standard deviation of 2.0. Too few have this ion to give an error for those.", "scatter": "Independent searches of one solute's outer waters scatter by about 6 kJ/mol, which here is a standard deviation of about 1.5 in the value.", "log₁₀ K of binding": {"ωB97M-V": 1.8, "PBE0-D3(BJ)": 1.9, "r²SCAN-D4": 0.9, "CCSD(T)": 3.1}, "agreement": "The 4 methods agree in sign, and span 2.2, or 122% of ωB97M-V's value. They share the structures and the model of the water, whose errors aren't in that spread."}, {"model": "with no outer waters", "equation": "[PtCl₄(H₂O)₂] + Cl⁻ ⇌ [PtCl₅(H₂O)]⁻ + H₂O", "known_error": "Against 553 binding constants that were measured, or follow from measured constants, ωB97M-V's values with no outer waters were 9.3 powers of ten off on average (185% of their mean size), with a mean error of +9.3. The other methods' average misses were: PBE0-D3(BJ) 10.0, r²SCAN-D4 10.1, LC-ωPBE-D3(BJ) 10.4, CCSD(T) 9.1 (on 188). Between like-charged cases that differ only in the ion or the ligand, the 2741 changes were off by 121% of their measured mean size, and 93% of the 1754 of a power of ten or more had the right sign. Within one oxidation state, the 2708 changes were off by 120% of their measured mean size, and 93% of the 1736 of a power of ten or more had the right sign. The check of ωB97M-V, whose marks were 2 powers of ten, 50% and 85%, was missed. For the 270 with a ligand that we class, like this one, as binding by one donor, the mean error was +6.9, with a standard deviation of 5.1. For the 16 with this case's charges, the mean error was +8.7, with a standard deviation of 4.2. For the 39 with this ligand, the mean error was +8.3, with a standard deviation of 4.2. Too few have this ion to give an error for those.", "log₁₀ K of binding": {"ωB97M-V": 12.7, "PBE0-D3(BJ)": 13.6, "r²SCAN-D4": 13.4, "LC-ωPBE-D3(BJ)": 12.9, "CCSD(T)": 14.1}, "agreement": "The 5 methods agree in sign, and span 1.4, or 11% of ωB97M-V's value. They share the structures and the model of the water, whose errors aren't in that spread.", "in_another_continuum": {"ωB97M-V in C-PCM": 11.7}}], "free_energy's_parts_kJ_per_mol": {"ωB97M-V energy in a vacuum": -221.6, "ωB97M-V SMD solvation": 150.9, "B3LYP-D4 nuclear motion, with spin and symmetry": -2.2, "total with no outer waters": -72.8, "ωB97M-V change to the model with outer waters": 62.7, "total with 12 outer waters": -10.1}, "species": [{"species": "[PtCl₄(H₂O)₂]", "spin": "singlet", "spins_tried": ["singlet"], "coordination_number": 6, "shape": "octahedral", "opposite_each_other": ["Cl and Cl", "Cl and H₂O", "Cl and H₂O"], "bonds_to_the_centre": [{"donor": "Cl", "B3LYP-D4_lengths_Å": [2.296, 2.296, 2.353, 2.353], "ωB97M-V_bond_orders": [0.65, 0.65, 0.48, 0.48]}, {"donor": "H₂O", "B3LYP-D4_lengths_Å": [2.117, 2.118], "ωB97M-V_bond_orders": [0.26, 0.26]}], "ωB97M-V_charges_e": {"Pt": 1.31, "Cl, on average": -0.44, "H₂O, on average": 0.22}, "most_positive_proton": {"on": "O", "ωB97M-V_charge_e": 0.452, "B3LYP-D4_bond_length_Å": 0.977}, "ωB97M-V_levels_eV": {"highest filled": -10.474, "lowest empty": -1.67}, "ωB97M-V_dipole_D": 14.37, "ωB97M-V_SMD_solvation_energy_kJ_per_mol": -142.9, "CCSD_T1_diagnostic": 0.0158, "B3LYP-D4_zero_point_energy_kJ_per_mol": 147.1, "symmetry_number": 2, "searched": {"relaxations by the learned potential": 352, "constitutions ranked by DFT": 7, "forms that DFT began to relax": 8}, "its_clusters_with_outer_waters": [{"hydrogen_bonds_given_to_the_outer_waters": 4, "hydrogen_bonds_taken_from_them": 3, "ωB97M-V_charge_on_them_e": 0.34, "B3LYP-D4_bonds_to_the_centre_Å": {"Cl": [2.315, 2.318, 2.359, 2.36], "H₂O": [2.073, 2.084]}, "ωB97M-V_chemical_potential_less_that_with_no_outer_waters_kJ_per_mol": -31.4}]}, {"species": "Cl⁻", "spin": "singlet", "ωB97M-V_most_negative_donor's_charge_e": -1.0, "ωB97M-V_levels_eV": {"highest filled": -8.9, "lowest empty": 2.17}, "ωB97M-V_dipole_D": 0.0, "ωB97M-V_SMD_solvation_energy_kJ_per_mol": -269.7, "CCSD_T1_diagnostic": 0.0066, "B3LYP-D4_zero_point_energy_kJ_per_mol": 0.0, "symmetry_number": 1, "its_clusters_with_outer_waters": [{"hydrogen_bonds_given_to_the_outer_waters": 0, "hydrogen_bonds_taken_from_them": 4, "ωB97M-V_charge_on_them_e": -0.25, "ωB97M-V_chemical_potential_less_that_with_no_outer_waters_kJ_per_mol": -32.2}, {"hydrogen_bonds_given_to_the_outer_waters": 0, "hydrogen_bonds_taken_from_them": 4, "ωB97M-V_charge_on_them_e": -0.27, "ωB97M-V_chemical_potential_less_that_with_no_outer_waters_kJ_per_mol": -30.5}, {"hydrogen_bonds_given_to_the_outer_waters": 0, "hydrogen_bonds_taken_from_them": 4, "ωB97M-V_charge_on_them_e": -0.26, "ωB97M-V_chemical_potential_less_that_with_no_outer_waters_kJ_per_mol": -31.9}]}, {"species": "[PtCl₅(H₂O)]⁻", "spin": "singlet", "spins_tried": ["singlet"], "coordination_number": 6, "shape": "octahedral", "opposite_each_other": ["Cl and Cl", "Cl and Cl", "Cl and H₂O"], "bonds_to_the_centre": [{"donor": "Cl", "B3LYP-D4_lengths_Å": [2.301, 2.361, 2.362, 2.365, 2.365], "ωB97M-V_bond_orders": [0.64, 0.48, 0.48, 0.47, 0.47]}, {"donor": "H₂O", "B3LYP-D4_lengths_Å": [2.124], "ωB97M-V_bond_orders": [0.26]}], "ωB97M-V_charges_e": {"Pt": 1.24, "Cl, on average": -0.49, "H₂O": 0.21}, "most_positive_proton": {"on": "O", "ωB97M-V_charge_e": 0.445, "B3LYP-D4_bond_length_Å": 0.977}, "ωB97M-V_levels_eV": {"highest filled": -9.88, "lowest empty": -1.309}, "ωB97M-V_dipole_D": 7.73, "ωB97M-V_SMD_solvation_energy_kJ_per_mol": -230.9, "CCSD_T1_diagnostic": 0.0157, "B3LYP-D4_zero_point_energy_kJ_per_mol": 83.6, "symmetry_number": 4, "searched": {"relaxations by the learned potential": 704, "constitutions ranked by DFT": 13, "forms that DFT began to relax": 10}, "B3LYP-D4_harmonic_wavenumbers_cm⁻¹": "117 136 136 146 147 150 161 166 187 191 301 311 312 316 355 399 665 773 1601 3666 3735", "B3LYP-D4_atoms_Å": "Pt 0.000 0.000 0.000; Cl 2.031 -0.775 -0.929; Cl -1.114 -1.905 -0.652; Cl -1.965 0.885 0.965; Cl 0.579 -0.982 2.069; Cl -0.516 1.087 -2.036; O 1.019 1.757 0.622; H 1.986 1.628 0.561; H 0.820 2.501 0.021", "its_clusters_with_outer_waters": [{"hydrogen_bonds_given_to_the_outer_waters": 2, "hydrogen_bonds_taken_from_them": 5, "ωB97M-V_charge_on_them_e": 0.02, "B3LYP-D4_bonds_to_the_centre_Å": {"Cl": [2.325, 2.351, 2.357, 2.369, 2.381], "H₂O": [2.077]}, "ωB97M-V_chemical_potential_less_that_with_no_outer_waters_kJ_per_mol": -9.3}], "the_first_cluster's_B3LYP-D4_atoms_Å": "Pt 0.000 0.000 0.000; Cl 1.702 -1.524 -0.672; Cl -1.210 -1.774 0.891; Cl -1.702 1.501 0.614; Cl 1.043 0.357 2.097; Cl -1.020 -0.283 -2.106; O 1.122 1.551 -0.806; H 2.086 1.534 -0.472; H 0.761 2.474 -0.591; O 3.596 1.574 0.010; H 4.180 1.596 -0.790; H 3.862 0.765 0.516; O 5.000 1.689 -2.308; H 5.960 1.810 -2.349; H 4.587 2.513 -2.690; O 4.297 -0.818 1.138; H 4.059 -1.048 2.069; H 3.581 -1.227 0.617; O 3.337 -0.295 -3.322; H 4.024 0.308 -2.958; H 2.890 -0.661 -2.537; O 0.386 3.992 -0.261; H 0.541 3.966 0.723; H -0.559 4.170 -0.384; O 1.562 1.845 -3.654; H 2.159 1.063 -3.698; H 1.198 1.772 -2.751; O 3.561 3.745 -3.251; H 3.296 4.275 -2.460; H 2.791 3.153 -3.433; O 3.711 3.933 1.309; H 3.772 3.034 0.889; H 4.524 4.047 1.822; O 3.521 -1.700 3.640; H 2.671 -2.140 3.397; H 3.265 -0.984 4.242; O 1.143 3.658 2.295; H 2.098 3.786 2.083; H 1.037 2.688 2.337; O 2.796 5.208 -1.026; H 1.873 4.912 -0.878; H 3.260 4.874 -0.228; O 1.188 -3.035 2.925; H 0.592 -2.570 2.308; H 1.389 -3.875 2.485"}], "run_times": ["a search by a learned potential (OrbMol-v2, with a cheap continuum), with single points by B3LYP-D4 in C-PCM water in PySCF, 3 runs (3 to 14 atoms): 18 to 67 s each on 8 vCPUs (AMD EPYC, Intel Xeon).", "relaxation of the likeliest forms by B3LYP-D4 in C-PCM water, in PySCF, 4 runs (9 to 14 atoms): 145 to 299 s each on 8 vCPUs (AMD EPYC, Intel Xeon).", "a search by a learned potential (OrbMol-v2, with a cheap continuum), with single points and forces by B3LYP-D4 in C-PCM water in PySCF, 2 runs (12 to 14 atoms): 174 to 199 s each on 8 vCPUs (Intel Xeon).", "relaxation of the likeliest forms by B3LYP-D4 in C-PCM water, in PySCF (3 atoms): 17 s on 4 vCPUs (AMD EPYC).", "vibrations by B3LYP-D4 in C-PCM water, in PySCF (3 atoms): 5 s on 4 vCPUs (AMD EPYC).", "def2-TZVPD single points in PySCF, in four functionals in SMD water, and in ωB97M-V also in C-PCM and a vacuum, 8 runs (1 to 11 atoms): 9 to 290 s each on 4 vCPUs (AMD EPYC, Intel Xeon).", "vibrations by B3LYP-D4 in C-PCM water, in PySCF, 2 runs (9 to 11 atoms): 89 to 135 s each on 16 vCPUs (AMD EPYC).", "a search of outer waters by a learned potential (OrbMol-v2, with a cheap continuum), 5 runs (37 to 47 atoms): 419 to 976 s each on 32 vCPUs (AMD EPYC).", "relaxation with outer waters by B3LYP-D4 in C-PCM water, in PySCF, 6 runs (37 to 47 atoms): 310 to 1,774 s each on 16 vCPUs (AMD EPYC, Intel Xeon).", "vibrations with outer waters by B3LYP-D4 in C-PCM water, in PySCF, 7 runs (37 to 47 atoms): 642 to 2,251 s each on 32 vCPUs (AMD EPYC).", "def2-TZVPD single points in PySCF, in three functionals in SMD water, 2 runs (45 to 47 atoms): 1,211 to 1,308 s each on 16 vCPUs (AMD EPYC).", "single point by B3LYP-D4 in C-PCM water, in PySCF (1 atoms): 11 s on 4 vCPUs (AMD EPYC).", "def2-TZVPD single points in PySCF, in three functionals in SMD water, 3 runs (37 atoms): 535 to 639 s each on 8 vCPUs (AMD EPYC, Intel Xeon).", "a search by a learned potential (OrbMol-v2, with a cheap continuum and a closed-shell stand-in for the centre), with single points and forces by B3LYP-D4 in C-PCM water in PySCF, 2 runs (9 atoms): 108 to 198 s each on 8 vCPUs (AMD EPYC).", "a search of outer waters by a learned potential (OrbMol-v2, with a cheap continuum), with a closed-shell stand-in for the centre (45 atoms): 533 s on 32 vCPUs (Intel Xeon)."]}